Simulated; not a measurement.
{"formula": "YMnFeO5", "space_group": "Pbam", "property": "infrared spectrum", "method": {"name": "r²SCAN+U (U = 1.7 eV on Mn and 2.5 eV on Fe), from the harmonic vibrations at Γ and the Born charges, with those charges from Berry phases, and with the electronic permittivity in HSE06", "program": "dft", "known_error": "In our tests of r²SCAN on 200 measured infrared and Raman lines of 41 crystals, half of the frequencies were within 1.6% and nine in ten within 7%, soft ones worst, but no intensity was compared with a measurement; none of those tests was on a magnet."}, "notes": ["In our tests HSE06's electronic permittivity was 5% below the measured one in MnO, and 7 to 25% below PBEsol+U's in four oxides.", "By symmetry, the optical modes are 13Ag + 13B1g + 11B2g + 11B3g, seen in Raman spectra alone; 8B1u + 14B2u + 14B3u, seen in infrared spectra alone; and 9Au, seen in neither.", "Only a few kinds of bond are examined in naming a mode's motion, so it may also stretch others.", "The lines are at their harmonic, transverse frequencies. Stability away from Γ wasn't calculated. Intensities are areas, averaged over directions and for a mole of the formula as it's written. A relative one has the largest as 100, and is null where symmetry forbids the line. Brackets give the direction of the field that is absorbed. Only the main shares of the kinetic energy are given.", "The remaining notes are on the crystal's structure and ground state.", "In our tests on oxides, the gap in r²SCAN with a U missed measured ones by 0.5 eV on average, and was about as often too wide as too narrow.", "r²SCAN+U can choose the wrong magnetic order, or give one to a crystal that really has none."], "structure": {"cell": {"a": 7.28, "b": 8.53, "c": 5.704}, "sites": [["Y", "4g", 0.1333, 0.3312, 0], ["Mn", "4e", 0, 0, 0.2502], ["Fe", "4h", 0.1092, 0.6465, 0.5], ["O", "4f", 0, 0.5, 0.2656], ["O", "4g", 0.1602, 0.0575, 0], ["O", "4h", 0.1495, 0.0686, 0.5], ["O", "8i", 0.1049, 0.7977, 0.2409]], "relaxed_in": "r²SCAN+U (U = 1.7 eV on Mn and 2.5 eV on Fe)", "starting_structure": "a calculated one from the Materials Project"}, "values": {"infrared_active_lines": 36, "strongest_line_cm-1": 436, "its_intensity_km_per_mol": 1926, "total_intensity_km_per_mol": 7908, "highest_polar_longitudinal_frequency_cm-1": 780, "lines": [{"frequency_cm-1": 108, "symmetry": "B2u (∥ b)", "relative_intensity": 0, "raman_active": false, "kinetic_energy": "O 34%, Y 31%, Mn 24%"}, {"frequency_cm-1": 125, "symmetry": "B3u (∥ a)", "relative_intensity": 0, "raman_active": false, "kinetic_energy": "Y 30%, Fe 25%, O 24%"}, {"frequency_cm-1": 130, "symmetry": "B2g", "relative_intensity": null, "raman_active": true, "kinetic_energy": "Y 70%, Fe 16%"}, {"frequency_cm-1": 137, "symmetry": "Au", "relative_intensity": null, "raman_active": false, "kinetic_energy": "Mn 54%, O 34%"}, {"frequency_cm-1": 140, "symmetry": "Ag", "relative_intensity": null, "raman_active": true, "kinetic_energy": "Y 84%"}, {"frequency_cm-1": 144, "symmetry": "Au", "relative_intensity": null, "raman_active": false, "kinetic_energy": "Y 66%"}, {"frequency_cm-1": 148, "symmetry": "B3g", "relative_intensity": null, "raman_active": true, "kinetic_energy": "Y 81%"}, {"frequency_cm-1": 165, "symmetry": "B1u (∥ c)", "relative_intensity": 3, "raman_active": false, "kinetic_energy": "Mn 41%, Y 30%, O 22%"}, {"frequency_cm-1": 167, "symmetry": "B3u (∥ a)", "relative_intensity": 4, "raman_active": false, "kinetic_energy": "Y 41%, Fe 36%"}, {"frequency_cm-1": 178, "symmetry": "B2u (∥ b)", "relative_intensity": 0, "raman_active": false, "kinetic_energy": "Fe 55%, Y 29%"}, {"frequency_cm-1": 178, "symmetry": "B1g", "relative_intensity": null, "raman_active": true, "kinetic_energy": "Y 67%, O 17%"}, {"frequency_cm-1": 179, "symmetry": "Ag", "relative_intensity": null, "raman_active": true, "kinetic_energy": "Y 60%, O 26%"}, {"frequency_cm-1": 188, "symmetry": "B3u (∥ a)", "relative_intensity": 5, "raman_active": false, "kinetic_energy": "Y 73%, Fe 22%"}, {"frequency_cm-1": 189, "symmetry": "B3g", "relative_intensity": null, "raman_active": true, "kinetic_energy": "O 43%, Fe 25%, Mn 18%"}, {"frequency_cm-1": 190, "symmetry": "B2u (∥ b)", "relative_intensity": 0, "raman_active": false, "kinetic_energy": "Y 56%, Fe 22%"}, {"frequency_cm-1": 208, "symmetry": "B3u (∥ a)", "relative_intensity": 0, "raman_active": false, "kinetic_energy": "O 62%"}, {"frequency_cm-1": 210, "symmetry": "B2g", "relative_intensity": null, "raman_active": true, "kinetic_energy": "Fe 39%, Mn 26%, O 19%"}, {"frequency_cm-1": 211, "symmetry": "B1g", "relative_intensity": null, "raman_active": true, "kinetic_energy": "O 77%"}, {"frequency_cm-1": 216, "symmetry": "B2u (∥ b)", "relative_intensity": 7, "raman_active": false, "kinetic_energy": "O 45%, Y 38%"}, {"frequency_cm-1": 217, "symmetry": "B3g", "relative_intensity": null, "raman_active": true, "kinetic_energy": "Fe 49%, O 32%, Mn 20%"}, {"frequency_cm-1": 220, "symmetry": "B2g", "relative_intensity": null, "raman_active": true, "kinetic_energy": "O 47%, Mn 32%, Fe 20%"}, {"frequency_cm-1": 228, "symmetry": "Ag", "relative_intensity": null, "raman_active": true, "kinetic_energy": "O 62%, Y 38%"}, {"frequency_cm-1": 234, "symmetry": "B1g", "relative_intensity": null, "raman_active": true, "kinetic_energy": "Y 90%"}, {"frequency_cm-1": 246, "symmetry": "Ag", "relative_intensity": null, "raman_active": true, "kinetic_energy": "Fe 92%"}, {"frequency_cm-1": 249, "symmetry": "Au", "relative_intensity": null, "raman_active": false, "kinetic_energy": "Fe 45%, O 28%, Y 25%"}, {"frequency_cm-1": 265, "symmetry": "B1g", "relative_intensity": null, "raman_active": true, "kinetic_energy": "Fe 63%, O 18%, Y 16%"}, {"frequency_cm-1": 272, "symmetry": "B2u (∥ b)", "relative_intensity": 8, "raman_active": false, "kinetic_energy": "O 52%, Fe 32%, Mn 16%"}, {"frequency_cm-1": 280, "symmetry": "B3u (∥ a)", "relative_intensity": 9, "raman_active": false, "kinetic_energy": "O 43%, Fe 39%"}, {"frequency_cm-1": 281, "symmetry": "B3g", "relative_intensity": null, "raman_active": true, "kinetic_energy": "O 53%, Mn 40%"}, {"frequency_cm-1": 289, "symmetry": "B1u (∥ c)", "relative_intensity": 10, "raman_active": false, "kinetic_energy": "Fe 40%, Y 36%, O 20%"}, {"frequency_cm-1": 291, "symmetry": "B2g", "relative_intensity": null, "raman_active": true, "kinetic_energy": "O 56%, Mn 33%"}, {"frequency_cm-1": 303, "symmetry": "B1g", "relative_intensity": null, "raman_active": true, "kinetic_energy": "Fe 72%, O 15%"}, {"frequency_cm-1": 305, "symmetry": "Au", "relative_intensity": null, "raman_active": false, "kinetic_energy": "O 90%"}, {"frequency_cm-1": 305, "symmetry": "B1u (∥ c)", "relative_intensity": 0, "raman_active": false, "kinetic_energy": "O 94%"}, {"frequency_cm-1": 308, "symmetry": "B3g", "relative_intensity": null, "raman_active": true, "kinetic_energy": "O 67%, Mn 31%"}, {"frequency_cm-1": 311, "symmetry": "Ag", "relative_intensity": null, "raman_active": true, "kinetic_energy": "Fe 71%, O 16%"}, {"frequency_cm-1": 316, "symmetry": "B2g", "relative_intensity": null, "raman_active": true, "kinetic_energy": "O 75%, Mn 24%"}, {"frequency_cm-1": 330, "symmetry": "B2u (∥ b)", "relative_intensity": 13, "raman_active": false, "kinetic_energy": "O 72%, Mn 21%"}, {"frequency_cm-1": 338, "symmetry": "B3u (∥ a)", "relative_intensity": 3, "raman_active": false, "kinetic_energy": "O 58%, Mn 30%"}, {"frequency_cm-1": 340, "symmetry": "B3g", "relative_intensity": null, "raman_active": true, "kinetic_energy": "O 50%, Mn 45%"}, {"frequency_cm-1": 341, "symmetry": "B2g", "relative_intensity": null, "raman_active": true, "kinetic_energy": "O 47%, Mn 43%"}, {"frequency_cm-1": 348, "symmetry": "Ag", "relative_intensity": null, "raman_active": true, "kinetic_energy": "O 91%"}, {"frequency_cm-1": 364, "symmetry": "B3u (∥ a)", "relative_intensity": 19, "raman_active": false, "kinetic_energy": "O 81%"}, {"frequency_cm-1": 368, "symmetry": "B2u (∥ b)", "relative_intensity": 8, "raman_active": false, "kinetic_energy": "O 57%, Mn 21%, Fe 16%"}, {"frequency_cm-1": 382, "symmetry": "B3u (∥ a)", "relative_intensity": 3, "raman_active": false, "kinetic_energy": "O 81%, Fe 15%"}, {"frequency_cm-1": 385, "symmetry": "B1g", "relative_intensity": null, "raman_active": true, "kinetic_energy": "O 87%"}, {"frequency_cm-1": 386, "symmetry": "Au", "relative_intensity": null, "raman_active": false, "kinetic_energy": "O 86%"}, {"frequency_cm-1": 396, "symmetry": "B1u (∥ c)", "relative_intensity": 0, "raman_active": false, "kinetic_energy": "O 94%"}, {"frequency_cm-1": 402, "symmetry": "B2g", "relative_intensity": null, "raman_active": true, "kinetic_energy": "O 93%", "motion": "stretches Fe–O"}, {"frequency_cm-1": 405, "symmetry": "B2u (∥ b)", "relative_intensity": 27, "raman_active": false, "kinetic_energy": "O 80%"}, {"frequency_cm-1": 407, "symmetry": "B3g", "relative_intensity": null, "raman_active": true, "kinetic_energy": "O 90%", "motion": "stretches Fe–O"}, {"frequency_cm-1": 433, "symmetry": "Ag", "relative_intensity": null, "raman_active": true, "kinetic_energy": "Mn 63%, O 32%"}, {"frequency_cm-1": 435, "symmetry": "B1g", "relative_intensity": null, "raman_active": true, "kinetic_energy": "O 48%, Mn 44%"}, {"frequency_cm-1": 436, "symmetry": "B1u (∥ c)", "relative_intensity": 100, "raman_active": false, "kinetic_energy": "O 65%, Fe 26%", "motion": "stretches Fe–O"}, {"frequency_cm-1": 436, "symmetry": "B3g", "relative_intensity": null, "raman_active": true, "kinetic_energy": "O 70%, Mn 24%", "motion": "stretches Mn–O and Fe–O"}, {"frequency_cm-1": 439, "symmetry": "B3u (∥ a)", "relative_intensity": 3, "raman_active": false, "kinetic_energy": "O 83%", "motion": "stretches Fe–O and Mn–O"}, {"frequency_cm-1": 447, "symmetry": "Au", "relative_intensity": null, "raman_active": false, "kinetic_energy": "O 80%, Fe 20%", "motion": "stretches Fe–O"}, {"frequency_cm-1": 454, "symmetry": "B2g", "relative_intensity": null, "raman_active": true, "kinetic_energy": "O 67%, Mn 22%"}, {"frequency_cm-1": 462, "symmetry": "B2u (∥ b)", "relative_intensity": 48, "raman_active": false, "kinetic_energy": "O 80%, Mn 17%"}, {"frequency_cm-1": 463, "symmetry": "Au", "relative_intensity": null, "raman_active": false, "kinetic_energy": "O 75%, Mn 23%", "motion": "stretches Mn–O"}, {"frequency_cm-1": 466, "symmetry": "Ag", "relative_intensity": null, "raman_active": true, "kinetic_energy": "O 97%"}, {"frequency_cm-1": 467, "symmetry": "B1u (∥ c)", "relative_intensity": 32, "raman_active": false, "kinetic_energy": "O 80%, Mn 18%", "motion": "stretches Mn–O"}, {"frequency_cm-1": 480, "symmetry": "B2u (∥ b)", "relative_intensity": 30, "raman_active": false, "kinetic_energy": "O 95%"}, {"frequency_cm-1": 481, "symmetry": "B3u (∥ a)", "relative_intensity": 2, "raman_active": false, "kinetic_energy": "O 92%"}, {"frequency_cm-1": 483, "symmetry": "B2g", "relative_intensity": null, "raman_active": true, "kinetic_energy": "O 97%", "motion": "stretches Mn–O"}, {"frequency_cm-1": 491, "symmetry": "B3g", "relative_intensity": null, "raman_active": true, "kinetic_energy": "O 99%", "motion": "stretches Mn–O"}, {"frequency_cm-1": 498, "symmetry": "B1g", "relative_intensity": null, "raman_active": true, "kinetic_energy": "O 82%, Mn 16%"}, {"frequency_cm-1": 505, "symmetry": "B2g", "relative_intensity": null, "raman_active": true, "kinetic_energy": "O 97%", "motion": "stretches Mn–O"}, {"frequency_cm-1": 519, "symmetry": "Ag", "relative_intensity": null, "raman_active": true, "kinetic_energy": "O 89%"}, {"frequency_cm-1": 520, "symmetry": "B3g", "relative_intensity": null, "raman_active": true, "kinetic_energy": "O 96%", "motion": "stretches Mn–O"}, {"frequency_cm-1": 532, "symmetry": "Au", "relative_intensity": null, "raman_active": false, "kinetic_energy": "O 96%", "motion": "stretches Mn–O and Fe–O"}, {"frequency_cm-1": 534, "symmetry": "B1g", "relative_intensity": null, "raman_active": true, "kinetic_energy": "O 78%, Mn 21%"}, {"frequency_cm-1": 540, "symmetry": "B2u (∥ b)", "relative_intensity": 0, "raman_active": false, "kinetic_energy": "O 80%, Mn 15%"}, {"frequency_cm-1": 540, "symmetry": "Ag", "relative_intensity": null, "raman_active": true, "kinetic_energy": "O 90%", "motion": "stretches Fe–O and Mn–O"}, {"frequency_cm-1": 546, "symmetry": "B3u (∥ a)", "relative_intensity": 5, "raman_active": false, "kinetic_energy": "O 70%, Mn 27%", "motion": "stretches Mn–O"}, {"frequency_cm-1": 549, "symmetry": "B1u (∥ c)", "relative_intensity": 0, "raman_active": false, "kinetic_energy": "O 99%", "motion": "stretches Mn–O"}, {"frequency_cm-1": 572, "symmetry": "B1g", "relative_intensity": null, "raman_active": true, "kinetic_energy": "O 95%", "motion": "stretches Mn–O"}, {"frequency_cm-1": 578, "symmetry": "B2u (∥ b)", "relative_intensity": 0, "raman_active": false, "kinetic_energy": "O 77%, Mn 18%", "motion": "stretches Mn–O"}, {"frequency_cm-1": 584, "symmetry": "B3g", "relative_intensity": null, "raman_active": true, "kinetic_energy": "O 91%", "motion": "stretches Mn–O and Fe–O"}, {"frequency_cm-1": 590, "symmetry": "B2g", "relative_intensity": null, "raman_active": true, "kinetic_energy": "O 91%", "motion": "stretches Mn–O and Fe–O"}, {"frequency_cm-1": 598, "symmetry": "B1g", "relative_intensity": null, "raman_active": true, "kinetic_energy": "O 90%"}, {"frequency_cm-1": 599, "symmetry": "B3u (∥ a)", "relative_intensity": 2, "raman_active": false, "kinetic_energy": "O 89%"}, {"frequency_cm-1": 626, "symmetry": "Ag", "relative_intensity": null, "raman_active": true, "kinetic_energy": "O 88%"}, {"frequency_cm-1": 628, "symmetry": "B2u (∥ b)", "relative_intensity": 21, "raman_active": false, "kinetic_energy": "O 91%", "motion": "stretches Fe–O and Mn–O"}, {"frequency_cm-1": 628, "symmetry": "B3u (∥ a)", "relative_intensity": 31, "raman_active": false, "kinetic_energy": "O 89%", "motion": "stretches Fe–O and Mn–O"}, {"frequency_cm-1": 638, "symmetry": "Ag", "relative_intensity": null, "raman_active": true, "kinetic_energy": "O 96%", "motion": "stretches Fe–O and Mn–O"}, {"frequency_cm-1": 642, "symmetry": "B1u (∥ c)", "relative_intensity": 4, "raman_active": false, "kinetic_energy": "O 97%", "motion": "stretches Mn–O"}, {"frequency_cm-1": 652, "symmetry": "Au", "relative_intensity": null, "raman_active": false, "kinetic_energy": "O 99%", "motion": "stretches Mn–O"}, {"frequency_cm-1": 693, "symmetry": "B1g", "relative_intensity": null, "raman_active": true, "kinetic_energy": "O 95%", "motion": "stretches Fe–O and Mn–O"}, {"frequency_cm-1": 725, "symmetry": "B2u (∥ b)", "relative_intensity": 0, "raman_active": false, "kinetic_energy": "O 88%", "motion": "stretches Mn–O and Fe–O"}, {"frequency_cm-1": 741, "symmetry": "B3u (∥ a)", "relative_intensity": 9, "raman_active": false, "kinetic_energy": "O 85%", "motion": "stretches Mn–O and Fe–O"}, {"frequency_cm-1": 773, "symmetry": "Ag", "relative_intensity": null, "raman_active": true, "kinetic_energy": "O 96%", "motion": "stretches Fe–O and Mn–O"}, {"frequency_cm-1": 782, "symmetry": "B1g", "relative_intensity": null, "raman_active": true, "kinetic_energy": "O 94%", "motion": "stretches Fe–O and Mn–O"}]}, "ground_state": {"method": "r²SCAN+U", "program": "dft", "energy_above_hull_meV_per_atom": 0, "magnetic_order": "ferrimagnetic"}, "notes_on_the_results": {"notes": ["The Born charges, as means over directions and each element's atoms, are 3.90 for Y, 4.22 for Mn, 3.63 for Fe and −2.35 for O. A line's dipole needn't follow from the mean Born charges, since their principal values run from 2.54 to 5.52 for Mn, from 3.06 to 4.47 for Fe and from −3.58 to −0.86 for O."]}, "run_times": {"this_property": ["r²SCAN+U finite-difference Γ-point phonons with their ground state (32 atoms, 48 k-points, spin-polarised): 19 min on 16 vCPUs (Intel Xeon).", "r²SCAN+U single point with Berry-phase polarisation, 29 runs (32 atoms, 80 k-points, spin-polarised): 41 s to 1.8 min each on 16 vCPUs (Intel Xeon), summing to 37 min.", "HSE06 single point (32 atoms, 18 k-points, spin-polarised): 93 s on 16 vCPUs (Intel Xeon).", "HSE06 DFPT permittivity and Born charges with their ground state (32 atoms, 18 k-points, further k-points of its own for the field's response, spin-polarised): 19 min on 32 vCPUs (Intel Xeon).", "Together these used 26 vCPU-hours."]}}